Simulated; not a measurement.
{"formula": "TlAlGeS3", "space_group": "P2_1/m", "property": "point defect", "of": {"defect": "Mn on Ge's site"}, "method": {"name": "DD-RSH-CAM supercell at one k-point, with the atoms held where r²SCAN left them after a search in PBEsol, and corrected for its size", "program": "VASP 6.6.1, with our DFT code for the band gap and the permittivities, our DFT code for the step to the valence-band top, and pydefect 0.10.1 for the correction", "known_error": "Only four levels of V to Ni in semiconductors were checked, which were 0.5 eV from measured ones on average and up to 1.2. Any check of this hybrid's levels against measurement, here or in the notes, used r²SCAN's step from the supercell's highest filled level to the valence-band top. None was repeated with the hybrid's own step, which is used here. That step is calculated in our DFT code, and is taken to be the same in VASP."}, "notes": ["Charges from +3 to −3 were calculated, in a supercell of 48 atoms whose images lie 10.5 Å apart. There, at one mean-value k-point, away from Γ, VASP relaxed 40 defect structures with PBEsol, and then, with r²SCAN, the best at each charge that the defect held. A relaxation stops, often at its first step in the second functional, once it is predicted to gain under 4 meV more in the first or 8 meV in the second, and that gain is counted. One that runs out of steps may have up to 50 meV left. The size correction (after Kumagai and Oba) uses a static permittivity of 14 to 29 by axis.", "Only the nearest neighbours are listed, so longer bonds may be left out.", "The remaining notes are on the crystal's structure and ground state.", "With spin–orbit coupling a gap in r²SCAN is usually too narrow, so it needn't be nearer the real one than the gap without."], "caution": "Some of these results are doubtful; see the notes after them.", "structure": {"cell": {"a": 8.073, "b": 3.593, "c": 10.081, "beta": 110.19}, "sites": [["Tl", "2e", 0.2228, 0.25, 0.2556], ["Al", "2e", 0.6257, 0.25, 0.1481], ["Ge", "2e", 0.1456, 0.25, 0.5592], ["S", "2e", 0.152, 0.25, 0.7917], ["S", "2e", 0.5937, 0.25, 0.9055], ["S", "2e", 0.6422, 0.25, 0.3962]], "relaxed_in": "r²SCAN", "starting_structure": "a calculated one from the Open Quantum Materials Database"}, "values": {"host_band_gap_eV": 1.21, "stable_charges": [0, -2], "transition_levels": [{"charges": "0/-2", "above_valence_band_eV": 1.02, "below_conduction_band_eV": 0.19}]}, "ground_state": {"method": "r²SCAN", "program": "our DFT code", "energy_above_hull_meV_per_atom": 59, "magnetic_order": "none"}, "notes_on_the_results": {"notes": ["VASP then ran DD-RSH-CAM on seven of the defect's structures and on the perfect cell, with the atoms held. Those are the states that were stable in r²SCAN or might become so, with any other spin that lay lowest in PBEsol but that neither of the two could hold, and the hybrid hasn't tested any other charge. The valence-band top is the perfect cell's highest level, moved by DD-RSH-CAM's own step from its k-point to the true top, and the gap of 1.2 eV is DD-RSH-CAM's by our DFT code. These values leave out spin–orbit coupling, which narrows the ground state's gap by 0.20 eV. The step from the perfect cell's highest filled level to the valence-band top is 0.23 eV, by two DD-RSH-CAM runs in our DFT code on r²SCAN's structures: the perfect supercell at its one k-point, and the crystal's own cell on a k-mesh. Having only one k-point shifts that level, usually downwards through the exact exchange, and counting the step from it cancels that error. DD-RSH-CAM's share of exact exchange falls from 100% at short range to 12% at long range, which is the inverse of the crystal's electronic permittivity, and is half way between at 0.4 Å.", "As the Fermi level rises through the gap, the defect's charge goes from 0 to −2. (0/−2) lies 1.02 eV above the valence-band top and 0.19 eV below the conduction-band bottom. It takes more than one electron at once (negative U), and there the charge −1 lies 0.20 eV higher. No positive state was found to be stable in the gap.", "Counting from the valence-band top, the study from r²SCAN's energies, in HSE06's gap of 1.1 eV, has (0/−2) at 0.76 eV. That puts (0/−2) 0.35 eV below HSE06's conduction-band bottom.", "At a charge of 0, with five unpaired electrons and 98% of the atoms' spin on one Mn, it has 3 S at 2.36 to 2.43 Å and 2 Ge at 2.86 Å, where Ge had 3 S at 2.33 to 2.42 Å and 2 Ge at 2.87 Å. At a charge of −2, with five unpaired electrons and 97% of the atoms' spin on one Mn, it has 3 S at 2.39 Å and 2 Ge at 2.63 Å, where Ge had 3 S at 2.33 to 2.42 Å.", "In DD-RSH-CAM some of the charge is in a band at a charge of +3, +2 and +1, so those are left out.", "At a charge of −3, DD-RSH-CAM leaves a force of 0.7 eV/Å, net of any in the perfect cell, on an atom of a localised state that misses being stable by 0.29 eV, so that state might gain up to some tenths of an eV by relaxing.", "Where Mn has a partly filled d or f shell, its levels are less sure, since its structures and spins come from semilocal functionals, and a hybrid too can misplace such a shell. That near the conduction-band bottom, and at so high a charge, (0/−2) may not lie in the gap at all, given the error of the correction for the cell's size.", "These further numbers aren't settled. A state at a charge of +2 isn't counted, since some of the charge is in a band. If it is counted, then by DD-RSH-CAM's own states, at +3, +2, +1, 0, −1, −2 and −3, (+2/0) lies 0.07 eV above the valence-band top. The energy of so spread a hole depends on the cell. At its one k-point, the perfect crystal's highest filled level lies 0.23 eV below the valence-band top, and the hole gains up to 0.22 eV by exchange with itself.", "The remaining notes are on the crystal's structure and ground state.", "Without spin–orbit coupling, a narrow gap in r²SCAN of a compound of Sb, Te, Hg or Tl can be too wide as well as too narrow."]}, "run_times": {"this_property": ["Our DFT code, r²SCAN DFPT permittivity and Born charges with their ground state (12 atoms, 72 k-points, further k-points of its own for the field's response): 67 s on 16 vCPUs (Intel Xeon).", "Our DFT code, RPA@r²SCAN dielectric matrix at one q-point with its ground state (12 atoms, 3 k-points, 1,145 empty bands, 150 eV screening cutoff): 29 s on 16 vCPUs (Intel Xeon).", "Our DFT code, DD-RSH-CAM single point (12 atoms, 70 k-points): 3.5 min on 16 vCPUs (Intel Xeon).", "Our DFT code, DD-RSH-CAM's screened stand-in single point with band energies (12 atoms, 70 k-points, bands at 5 k-points): 4.3 min on 16 vCPUs (Intel Xeon).", "Our DFT code, r²SCAN single point, 2 runs (12 atoms): 10 s (40 k-points) and 19 s (144 k-points) on 4 vCPUs (Intel Xeon).", "Our DFT code, HSE06 single point with band energies (12 atoms, 70 k-points, bands at 5 k-points): 5.9 min on 16 vCPUs (Intel Xeon).", "Our DFT code, r²SCAN single point with band energies (12 atoms, 70 k-points, bands at 4 k-points): 11 s on 4 vCPUs (Intel Xeon).", "Our DFT code, r²SCAN DFPT Γ-point phonons, permittivity and Born charges with their ground state (12 atoms, 72 k-points, further k-points of its own for the field's response): 58 s on 16 vCPUs (AMD EPYC).", "Our DFT code, r²SCAN DFPT Γ-point phonons with their ground state (12 atoms, 336 k-points): 74 s on 16 vCPUs (Intel Xeon).", "pydefect, finite-size charge corrections, 50 runs: 1 to 3 s each on 4 vCPUs, summing to 1.7 min.", "Our DFT code, DD-RSH-CAM single point of the perfect supercell for the step to the valence-band top (48 atoms, 1 k-point): 9 s on 16 vCPUs (Intel Xeon).", "Our DFT code, DD-RSH-CAM single point with band edges for the step to the valence-band top (12 atoms, 84 k-points): 19 s on 16 vCPUs (Intel Xeon).", "Its runs, timed or not, include those on the perfect crystal, and the semilocal search for the defect's structures."]}}